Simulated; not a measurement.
{"formula": "La2PdCu4Ga3", "space_group": "P-4m2", "property": "optical response and colour of a metal", "method": {"name": "r²SCAN", "program": "dft", "known_error": "In our tests on 21 metals, its reflectance near 633 nm missed the measured one by 4 percentage points in the median, but by 19 to 28 in copper, TiN and AuAl₂, and in an earlier test by 38 in VN."}, "notes": ["The spectrum is that of independent particles, without local fields or spin–orbit coupling. The free electrons' damping isn't calculated, but taken as 0.1 eV. The transitions between bands are smeared by 0.1 eV, and their lifetimes, which would smooth peaks and dips, are left out.", "A reflectance is a flat surface's at normal incidence, and the colour is that of its mirror reflection in daylight. They and ε are means over polarisations. The film is free-standing and has that mean ε, and the sunlight is AM1.5G. The sphere is far smaller than the wavelength, and a value for a range is a mean over photon energy.", "r²SCAN puts the filled d bands of Cu too high, so any transitions from them begin too low, in a true metal by some tenths of an eV. r²SCAN misplaces the f levels of La, so the transitions from or to them are unreliable.", "The lowest plasmon is taken as the first energy at which ε₁ rises through zero with an ε₂ under 2, or under 5 if that zero is sharp. The strongest peak of energy loss can lie far higher. Over 8 eV ε₁ often grazes zero, so the plasmon can be many eV wide, and another zero could have counted. Its energy hasn't been tested against measurement."], "values": {"unscreened_plasma_energy_of_free_electrons_eV": 4.43, "least_unscreened_plasma_energy_over_polarisations_eV": 3.3, "polarisation_of_plasmon_and_onset": "across c", "lowest_plasmon_eV": 12.89, "interband_onset_eV": null, "reflectance_percent": {"450 nm": 51, "550 nm": 56, "633 nm": 63, "650 nm": 62}, "permittivity_at_633_nm": {"ε1": -8.8, "ε2": 15}, "interband_ε2": {"0.5 eV": 104, "0.75 eV": 53, "1 eV": 30, "1.25 eV": 25, "1.5 eV": 19, "2 eV": 14, "3 eV": 7.8, "5 eV": 7.0}, "plasmonic_quality_−ε1/ε2_at_633_nm": 0.58, "colour_CIELAB": {"L*": 80, "a*": 5, "b*": 6, "C*": 8}, "sunlight_absorbed_by_an_opaque_piece_percent": 35, "daylight_through_a_10_nm_film_percent": 35, "width_of_hyperbolic_range_eV": 0.0, "absorption_of_a_small_sphere_in_water_um2_per_um3": {"400 to 700 nm": 25, "700 to 1350 nm": 5.1}, "mean_interband_ε2_from_800_to_2500_nm": 40}, "structure": {"cell": {"a": 4.287, "c": 9.968}, "sites": [["La", "2g", 0, 0.5, 0.248], ["Pd", "1a", 0, 0, 0], ["Cu", "1c", 0.5, 0.5, 0.5], ["Cu", "1d", 0, 0, 0.5], ["Cu", "2g", 0, 0.5, 0.8649], ["Ga", "1b", 0.5, 0.5, 0], ["Ga", "2g", 0, 0.5, 0.6198]], "relaxed_in": "r²SCAN", "starting_structure": "a calculated one from the Alexandria database"}, "ground_state": {"method": "r²SCAN", "program": "dft", "energy_above_hull_meV_per_atom": 59, "magnetic_order": "none"}, "notes_on_the_results": {"notes": ["The free electrons' plasma energy is 4.43 eV (4.9 across c and 3.3 along c). The plasmon is given for light polarised across c, where the crystal conducts best. That polarisation's ε₁ first rises through zero at 3.59 eV, but with an ε₂ of 7.2 that is too damped to count as a plasmon. The lowest zero that is sharp, or has little loss, is the plasmon at 12.89 eV.", "Up to 8 eV, the mean ε₂ of the transitions between bands has a local peak of 9.4 at 4.3 eV. For light polarised across c, the ε₂ of the transitions between bands is already over 1 at 0.3 eV, the lowest energy that is looked at, so no onset is given. A clear window, in which it stays under 1 just above the plasmon, is looked for only where the plasmon lies under 5 eV.", "At 633 nm, depending on the polarisation, it reflects 65% across c and 58% along c, a contrast of 7 points.", "The absorption of a small sphere of it in water has no strong, clear peak between 0.5 and 5 eV, but rises to 71 μm² per μm³ by 5 eV. The sphere's plasmon needs ε₁ near −3.5 and a small ε₂.", "From 3.70 eV to 4.28 eV, ε₁ is negative for one polarisation and positive for another, and that is the widest of several such stretches. But to count as hyperbolic it has to be larger in size than ε₂ in both, and no such range is 0.05 eV wide. Within that stretch it comes nearest at 4.16 eV, where ε is 0.73 + 9.1i across c and −0.77 + 9.7i along c."]}, "run_times": {"this_property": ["r²SCAN single point with independent-particle optics (10 atoms, 294 k-points, 147-point k-mesh for the optics, 164 bands, k·p interpolation between the k-points): 91 s on 4 vCPUs (Intel Xeon)."]}}